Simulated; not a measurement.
{"what": "The passage of one Bi atom through monolayer 1H-MoSe₂ with two neighbouring empty Se columns.", "series": ["Metals through monolayer 1H-MoSe₂ with two neighbouring empty Se columns (the metal changes)", "Bi through openings in monolayer 1H-MoSe₂ (the opening changes)"], "method": "Plane-wave PAW DFT in our DFT code, with a smooth cutoff about 450 eV, Gaussian smearing of 0.01 eV, a dipole correction and a search for lower electronic states at each minimum and top. Structures, and every value that names no other method, are from r²SCAN+rVV10 on Γ alone, at its own lattice constant. The values of HSE06+rVV10, rev-vdW-DF2, RPBE are single points at those structures, and not their own minima or saddles. HSE06's rVV10 has our DFT code's own fitted damping. RPBE has no dispersion. Each value under energies includes the change that r²SCAN+rVV10 gave on a Γ-centred 3×3 k-mesh. The periodic cell is neutral, with one guest, and the sheet free-standing, with no substrate, metal film or field. Energies are static, with no zero-point or thermal terms, and with collinear spin and no spin–orbit coupling.", "search": "The learned potential PET-MAD-S 1.6 proposed the structures: it dropped the atom on up to ten spots of each face (or of one, where they're alike) and put it at 16 random places in the sheet, all within 3.1 Å of the defect's middle, and relaxed 14 ways through, of which 1 had its minima relaxed in DFT. The minima and tops given here were then relaxed in r²SCAN+rVV10, with every atom free and the cell fixed, the tops by a climbing elastic band. The atom was also dropped into the widest channel in r²SCAN+rVV10 itself. The path is the lowest over all those hops, which may be joined through copies by symmetry. Hops that looked far lower than the highest weren't climbed. No path was tried on which the atom stays behind in place of one of the sheet's, so a lower route may exist.", "lab_check": "The barriers are unchecked, as we found no measured one for a metal's passage through a known opening. Against related measurements, mostly on supported sheets or bulk crystals, r²SCAN+rVV10 missed two of our marks. Taking a top under the free atom's energy plus 0.3 eV as passable, it gave 4 of 5 reported outcomes (3 of them inferred with DFT's help), but not the only one that was blocked, Au at bilayer silica. For K on graphene it gave a binding 46% (0.46 eV) stronger, and a height just over 7% lower, than those on graphite, against marks of 25% and 7%. It met our marks on 6 bond lengths in graphene's holes (1.2% off on average; 4 are EXAFS fits of N-doped carbon powders) and on adatoms' sites and magnetism (5 of 6 right, but not Co's site).", "known_errors": "The search can miss a lower path or minimum. A second one, with other random starts and twice the effort, moved 5 of 58 random cases' barriers by over 0.1 eV: one down by 0.4 eV (53%), and four up by 8 to 14%. Another learned potential led DFT to a barrier over 0.1 eV lower in 2 of 27 (by 4 to 5%), and to such a deeper minimum in 1 of 28 (by 7% of its binding). Cells about twice as large moved 10 barriers by 0.05 eV on average (1.5% of their mean, but 45% of the smallest), and their binding energies by up to 7%, though the cases that depend most on the k-mesh weren't among them. In 4 cases VASP, on the same structures, differed by up to 0.02 eV in the barrier (at most 8%) and up to 0.13 eV in the binding energy (29% of that one).", "definitions": "A minimum counts if the guest has pulled none of the sheet's atoms from its place and lies within 3.9 Å of the defect's axis, or else only where no other was found. A landing is the lowest such one that an atom dropped from that side relaxed into, which can lie within the sheet, or at which the proposed paths stopped at over 2.2 Å from the middle on that side, if the way from there has the same top. A barrier is the path's top over that landing, so it leaves out the energy to get away again afterwards. The binding energy is the free atom's and the empty sheet's, less that of the deepest minimum that counts, which needn't lie on the path. A height is over the sheet's middle plane, as that lies about the atom. The solid metal is rhombohedral Bi.", "empty_sheet": {"cell": "Mo27Se50", "unstrained_lattice_constant_A": 3.304, "faces_are_alike": true, "widest_straight_channel_radius_to_the_nuclei_A": 2.0, "cell_moment_muB": {"r²SCAN+rVV10": 0.0, "HSE06+rVV10": 0.0, "rev-vdW-DF2": 0.0, "RPBE": 0.0}, "highest_filled_and_lowest_empty_level_from_the_upper_vacuum_eV": {"r²SCAN+rVV10": [-5.41, -4.77], "HSE06+rVV10": [-5.7, -4.52]}, "about": "This is the lowest form that was found from starts near the plain cut. One whose atoms have hopped to other sites could be lower.", "largest_move_as_the_opening_relaxed_A": 1.86}, "free_atom_moment_muB": {"r²SCAN+rVV10": 3.0, "HSE06+rVV10": 3.0, "rev-vdW-DF2": 3.0, "RPBE": 3.0}, "outcome": "In r²SCAN+rVV10 the opening holds the atom 2.7 eV more tightly than the perfect sheet does, so getting away costs more than passing.", "energies": {"barrier_from_above_eV": {"r²SCAN+rVV10": 1.94, "HSE06+rVV10": 1.32, "rev-vdW-DF2": 2.04, "RPBE": 2.45}, "binding_energy_eV": {"r²SCAN+rVV10": 2.99, "HSE06+rVV10": 3.44, "rev-vdW-DF2": 3.28, "RPBE": 2.28}, "top_over_the_free_atom_eV": {"r²SCAN+rVV10": -1.05, "HSE06+rVV10": -2.12, "rev-vdW-DF2": -1.24, "RPBE": 0.17}, "deepest_minimum_over_the_solid_metal_eV": {"r²SCAN+rVV10": -0.44}, "top_over_the_solid_metal_eV": {"r²SCAN+rVV10": 1.5}, "deepest_minimum_over_an_adatom_on_the_perfect_sheet_eV": {"r²SCAN+rVV10": -2.66, "HSE06+rVV10": -3.05, "rev-vdW-DF2": -2.89, "RPBE": -2.32}, "top_over_an_adatom_on_the_perfect_sheet_eV": {"r²SCAN+rVV10": -0.72, "HSE06+rVV10": -1.73, "rev-vdW-DF2": -0.85, "RPBE": 0.13}}, "agreement": {"barrier_from_above": "The 4 functionals span 1.13 eV (58% of r²SCAN+rVV10's value), and agree on the sign.", "binding_energy": "The 4 functionals span 1.16 eV (39% of r²SCAN+rVV10's value), and agree on the sign.", "top_over_the_free_atom": "The 4 functionals span 2.29 eV (218% of r²SCAN+rVV10's value), and differ in sign."}, "rates": {"about": "log₁₀ of the passages a second of an atom at the upper landing, by Arrhenius's law with an assumed, and not calculated, attempt frequency of 10¹³ per second. It leaves out getting away on the far side, and the atom's leaving by easier ways.", "at_100_C": {"r²SCAN+rVV10": -13.2, "HSE06+rVV10": -4.8, "rev-vdW-DF2": -14.6, "RPBE": -20.1, "spread_in_decades": 15.3}, "at_400_C": {"r²SCAN+rVV10": -1.5, "HSE06+rVV10": 3.1, "rev-vdW-DF2": -2.3, "RPBE": -5.3, "spread_in_decades": 8.5}}, "landing_from_above": {"height_A": 2.02, "nearest_neighbours_A": {"Mo": [2.81, 2.91, 2.91]}, "guest_hirshfeld_moment_muB": 0.02, "guest_bader_charge_e": 0.18, "sheet_bonds_opened": ["Mo–Se from 2.53 to 4.01 Å", "Mo–Mo from 2.35 to 3.56 Å"], "sheet_bonds_made": ["Mo–Se from 4.20 to 2.55 Å"], "largest_move_of_a_sheet_atom_A": 1.87, "cell_moment_muB": {"r²SCAN+rVV10": 1.0, "HSE06+rVV10": 1.0, "rev-vdW-DF2": 1.0, "RPBE": 1.0}, "highest_filled_and_lowest_empty_level_from_the_upper_vacuum_eV": {"r²SCAN+rVV10": [-5.27, -4.89], "HSE06+rVV10": [-5.53, -4.76]}}, "top_of_the_path": {"height_A": -0.0, "nearest_neighbours_A": {"Mo": [2.61, 2.61, 2.63]}, "guest_hirshfeld_moment_muB": 0.02, "guest_bader_charge_e": -0.22, "sheet_bonds_opened": ["Mo–Mo from 2.52 to 3.22 Å", "Mo–Se from 2.53 to 4.76 Å", "Mo–Se from 2.53 to 4.76 Å", "Mo–Mo from 2.35 to 3.52 Å"], "sheet_bonds_made": ["Mo–Se from 3.78 to 2.61 Å", "Mo–Se from 3.78 to 2.61 Å", "Mo–Se from 4.20 to 2.57 Å", "Mo–Se from 4.20 to 2.57 Å"], "largest_move_of_a_sheet_atom_A": 1.72, "cell_moment_muB": {"r²SCAN+rVV10": 1.0, "HSE06+rVV10": 1.0, "rev-vdW-DF2": 1.0, "RPBE": 1.0}, "highest_filled_and_lowest_empty_level_from_the_upper_vacuum_eV": {"r²SCAN+rVV10": [-5.03, -4.72], "HSE06+rVV10": [-5.46, -4.59]}, "energy_of_bending_the_sheet_alone_eV": 3.28}, "path": {"about": "From above to below, in r²SCAN+rVV10, without the finer mesh. Energies count from the landing from above, and the images' include the smearing's entropy.", "steps": [{"minimum_eV": 0.0, "height_A": 2.02, "nearest_neighbours_A": {"Mo": [2.81, 2.91, 2.91]}}, {"hop": "climbed", "top_eV": 0.42, "images_height_A": [2.02, 2.09, 2.25, 2.23, 2.19], "images_eV": [0.0, 0.21, 0.21, 0.42, 0.2], "images_cell_moment_muB": [1.0, 1.0, 1.0, 1.0, 1.0]}, {"minimum_eV": 0.2, "height_A": 2.19, "nearest_neighbours_A": {"Mo": [2.82, 2.85, 2.97]}}, {"hop": "climbed", "top_eV": 1.93, "images_height_A": [2.19, 2.14, 1.68, 0.87, -0.0, -0.72, -1.58, -2.12, -2.19], "images_eV": [0.2, 1.0, 1.41, 1.7, 1.93, 1.74, 1.46, 0.98, 0.2], "images_cell_moment_muB": [1.0, 1.0, 1.0, 1.0, 1.0, 1.0, 1.0, 1.0, 1.0]}, {"minimum_eV": 0.2, "height_A": -2.19, "nearest_neighbours_A": {"Mo": [2.82, 2.85, 2.97]}}, {"hop": "a copy of another by symmetry", "top_eV": 0.42, "images_height_A": [-2.19, -2.23, -2.25, -2.09, -2.02], "images_eV": [0.2, 0.42, 0.21, 0.21, 0.0], "images_cell_moment_muB": [1.0, 1.0, 1.0, 1.0, 1.0]}, {"minimum_eV": 0.0, "height_A": -2.02, "nearest_neighbours_A": {"Mo": [2.81, 2.91, 2.91]}}], "crosses_this_far_from_the_axis_A": 0.9}, "structures": {"about": "Cartesian positions in Å, from r²SCAN+rVV10, of the guest and of 24 of the sheet's atoms about its way.", "cell": [[14.866, 8.583, 0.0], [-14.866, 8.583, 0.0], [0.0, 0.0, 17.0]], "empty": ["Mo 2.14 -0.85 0.00", "Se 3.93 -1.35 1.68", "Se 3.93 -1.35 -1.68", "Se -3.90 1.49 1.64", "Se -3.90 1.49 -1.64", "Mo -0.38 -0.86 0.00", "Mo -2.23 2.57 0.00", "Se -2.41 4.35 1.70", "Se -2.41 4.35 -1.70", "Mo 0.11 2.32 0.00", "Se 0.83 0.56 1.72", "Se 0.83 0.56 -1.72", "Mo -0.78 5.26 0.00", "Se 0.81 4.11 1.64", "Se 0.81 4.11 -1.64", "Mo 4.16 2.47 0.00", "Mo -2.32 -3.28 0.00", "Se -0.70 -4.23 1.68", "Se -0.70 -4.23 -1.68", "Mo 0.88 -3.24 0.00", "Se 2.47 -4.24 -1.67", "Mo -3.90 -0.42 0.00", "Se -2.21 -1.35 1.67", "Se -2.21 -1.35 -1.67"], "landing_from_above": ["Bi -0.73 1.28 2.04", "Mo 2.19 -0.53 0.12", "Se 4.02 -1.42 1.68", "Se 3.88 -1.25 -1.60", "Se -4.12 1.47 1.65", "Se -4.06 1.43 -1.70", "Mo -0.37 -0.81 0.04", "Mo -2.50 2.39 0.01", "Se -2.48 4.26 1.65", "Se -2.42 4.24 -1.68", "Mo 1.06 2.21 0.09", "Se 2.55 1.30 1.81", "Se 0.70 0.58 -1.75", "Mo -0.80 5.16 0.00", "Se 0.82 4.20 1.71", "Se 0.90 4.09 -1.59", "Mo 4.12 2.40 0.13", "Mo -2.39 -3.28 0.02", "Se -0.75 -4.23 1.68", "Se -0.75 -4.20 -1.64", "Mo 0.80 -3.15 0.04", "Se 2.39 -4.16 -1.66", "Mo -4.00 -0.42 0.00", "Se -2.28 -1.37 1.70", "Se -2.20 -1.34 -1.62"], "top_of_the_path": ["Bi -0.70 0.62 0.00", "Mo 2.31 -0.74 0.00", "Se 4.02 -1.44 1.65", "Se 4.02 -1.44 -1.65", "Se -4.09 1.47 1.69", "Se -4.09 1.47 -1.69", "Mo -0.66 -1.99 0.00", "Mo -2.56 2.49 0.00", "Se -2.46 4.33 1.68", "Se -2.46 4.33 -1.68", "Mo 0.96 2.63 0.00", "Se 2.38 1.29 1.63", "Se 2.38 1.29 -1.64", "Mo -0.81 5.27 0.00", "Se 0.83 4.38 1.73", "Se 0.83 4.38 -1.73", "Mo 4.07 2.33 0.00", "Mo -2.76 -3.46 0.00", "Se -0.70 -4.04 1.61", "Se -0.70 -4.04 -1.62", "Mo 1.26 -3.43 0.00", "Se 2.65 -4.31 -1.79", "Mo -4.16 -0.40 0.00", "Se -2.53 -1.50 1.67", "Se -2.53 -1.50 -1.67"]}, "run_times": ["relaxation with r²SCAN+rVV10 in our DFT code (3 atoms): 7 s on 8 vCPUs (AMD EPYC).", "starting structures, relaxed by the learned potential PET-MAD-S 1.6 (77 atoms): 75 s on 4 vCPUs (AMD EPYC).", "r²SCAN+rVV10 relaxations in our DFT code, with searches for lower electronic states, 23 runs (77 to 78 atoms): 160 to 4,364 s each on 16 vCPUs (AMD EPYC, Intel Xeon).", "a search for resting places and paths, by the learned potential PET-MAD-S 1.6 (78 atoms): 850 s on 8 vCPUs (Intel Xeon).", "r²SCAN+rVV10 climbing elastic band in our DFT code, with a search for lower electronic states at its top, 2 runs (78 atoms): 2,143 to 4,140 s each on 16 vCPUs (Intel Xeon).", "single points in our DFT code, with searches for lower electronic states, by r²SCAN+rVV10, rev-vdW-DF2, RPBE, 4 runs (1 to 78 atoms): 51 to 1,336 s each on 16 vCPUs (AMD EPYC, Intel Xeon).", "HSE06+rVV10 single point in our DFT code, started from r²SCAN+rVV10's, with searches for lower electronic states, 2 runs (78 atoms): 54 to 71 s each on one H100.", "single points in our DFT code, with searches for lower electronic states, by r²SCAN+rVV10 (77 atoms): 1,006 s on 16 vCPUs (Intel Xeon).", "HSE06+rVV10 single point in our DFT code, started from r²SCAN+rVV10's, with searches for lower electronic states, 2 runs (1 to 77 atoms): 17 to 102 s each on one H200.", "r²SCAN+rVV10 relaxation of the solid metal in our DFT code (2 atoms): 22 s on 8 vCPUs (AMD EPYC)."]}